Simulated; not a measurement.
{"step": "(Cp)* + O* → cyclo[CCHCHCHCH]* + OH*", "abbreviations": {"Cp": "cyclopentadienyl, C5H5"}, "face": "Ru(0001)", "about": "Part of a network of reactions for the thermal atomic layer deposition of Ru on itself. The slab was cut from the crystal at rev-vdW-DF2's lattice (a = 2.711, c = 4.276 Å), and is 6.4 Å thick, with its lowest 50% of atoms held. In rev-vdW-DF2's tests of this slab with Cl, CO and an adatom, a finer k-mesh than the energies' moved an energy of adsorption by up to 0.01 eV (0.5%), a wider cell (where the site was the same) by 0.01 eV (0.6%), and more held layers by 0.07 eV (3.3%), where the percentages are of those energies' mean size.", "method": "Plane-wave PAW DFT in our DFT code. rev-vdW-DF2 made the structures and vibrations, from starts that learned potentials proposed, and r²SCAN+rVV10, optB88-vdW and RPBE are single points on those structures. optB88-vdW is close kin to rev-vdW-DF2, so their agreement shows little, and RPBE has no dispersion, so it binds large fragments too weakly. A star marks what is adsorbed. Each fragment is alone in its cell on a clean face, where a film that grows is crowded and rough. Energies are electronic, with no zero-point energy unless they say so. The slab is Ru64, with its lowest 32 atoms held, in a cell of 1.02 nm² by 22.5 Å, with a dipole correction. Its k-mesh is 2×2 shifted for structures and 3×3 shifted for energies, which are extrapolated from a Gaussian smearing of 0.2 eV. Each energy had a search for lower electronic states. rev-vdW-DF2's also tested for a magnet, and the other methods have spin only where it found one. Wavenumbers are with the slab held still, so by the reduced mass the stretch of a bond to one of its atoms is too low, by up to about half where that atom is much the lighter. Reactants and products are each at their lowest found, and apart, from runs that aren't among those timed here. Atoms count as bonded within 1.22 times the sum of their covalent radii plus 0.1 Å, and hollows of different stacking aren't told apart.", "search": "The learned potential PET-MAD began 18 scans and 40 guesses with the bonds half made, and refined the lowest, which it also tried at 24 other places. Another learned potential climbed from 32 copies of the lowest tops. DFT tried 4 of the lowest paths, and a lower one may exist. Moves between sites and conformers are taken to be faster than the step. One calculator jumped between all these structures, which is the likely cause of any warning on its trajectory's energy.", "known_errors": ["Against 15 barriers of small molecules on Ru, Rh, Ir and NiAl, derived from measurements (three are those of functionals that match molecular beams, one of them RPBE), the mean absolute error was 0.41 eV (46% of the mean size) in rev-vdW-DF2, 0.50 (55%) in r²SCAN+rVV10, 0.35 (39%) in optB88-vdW and 0.16 (18%) in RPBE. On average rev-vdW-DF2 put the 7 from the gas 0.56 eV (77%) too low, the 5 splittings on the surface 0.29 eV (31%) too low and the 3 recombinations 0.28 eV (22%) too high. In rev-vdW-DF2, 29 differences between them of over 0.2 eV (0.87 on average) were 58% off, and 86% had the right sign. So rev-vdW-DF2 missed our pass mark (0.2 eV and 25%, with differences under 50% off and 85% right in sign). RPBE met it. Trends between faces are barely tested. No measured case had a halogen, a precursor or a large ligand, or was on Mo or a silicide.", "A random 162 steps were searched again on PET-MAD alone, about three times as hard and from another seed. In rev-vdW-DF2 its top was over 0.1 eV lower (about 14% of a typical barrier) in 24, and that much higher in 11. Only 10 of the lower ones were converged saddles that lead to the products, and those were at most 0.5 eV lower.", "As a test of the program alone, VASP made r²SCAN+rVV10 single points on the same structures for 1099 steps of smaller fragments without spin. Its barriers differed from our DFT code's by a mean 0.004 eV (0.6% of their mean size), and by at most 0.03."], "outcome": "The top is a saddle that was converged on DFT's forces, with a negative curvature along its mode. DFT relaxations from its two sides gave the structures before and after it. Those could stop at 0.05 eV/Å, so either may be a shelf and no true minimum.", "top_above_the_reactants_eV": {"rev-vdW-DF2": 1.76, "r²SCAN+rVV10": 1.85, "optB88-vdW": 1.83, "RPBE": 1.82, "range": "0.09 eV, 5% of their mean size (0.09 eV without RPBE)"}, "reaction_energy_eV": {"rev-vdW-DF2": 1.05, "r²SCAN+rVV10": 1.09, "optB88-vdW": 1.09, "RPBE": 1.06, "range": "0.04 eV, 4% of their mean size (0.04 eV without RPBE)", "signs": "agree"}, "rates": {"about": "By transition-state theory, at kT/h over the highest in free energy of the top and the two sides, with no tunnelling, diffusion or count of equivalent paths. Where two fragments meet, a constant is per site, and is to be multiplied by both coverages. The adsorbate's atoms vibrate harmonically on a rigid slab, with imaginary modes and those under 50 cm⁻¹ raised to that, which understates the entropy of what is loosely bound.", "°C": [200, 300, 400], "forward": {"rev-vdW-DF2_zero_point_change_to_the_top_eV": -0.16, "rev-vdW-DF2_prefactor_over_the_top_at_300_°C_per_s": "4.7e+12", "log10_rate_constant_per_s": {"rev-vdW-DF2": [-4.4, -1.4, 0.8], "r²SCAN+rVV10": [-5.4, -2.2, 0.1], "optB88-vdW": [-5.1, -2.0, 0.3], "RPBE": [-5.1, -1.9, 0.3], "range": [1.0, 0.8, 0.7], "range_without_RPBE": [1.0, 0.8, 0.7]}}, "backward": {"rev-vdW-DF2_zero_point_change_to_the_top_eV": -0.12, "rev-vdW-DF2_prefactor_over_the_top_at_300_°C_per_s": "4.2e+12", "log10_rate_constant_per_s": {"rev-vdW-DF2": [6.3, 7.4, 8.2], "r²SCAN+rVV10": [5.7, 6.9, 7.8], "optB88-vdW": [6.0, 7.2, 8.0], "RPBE": [5.8, 7.0, 7.8], "range": [0.6, 0.5, 0.4], "range_without_RPBE": [0.6, 0.5, 0.4]}}}, "in_rev-vdW-DF2": {"apart": {"(Cp)*": "C to 1 Ru (×5)", "O*": "O to 3 Ru", "cyclo[CCHCHCHCH]*": "C to 3 Ru; C to 1 Ru (×4)", "OH*": "O to 3 Ru"}, "along_the_path": {"before": {"eV_against_the_top_on_the_structures_mesh": -1.72, "parting_C9–H10_Å": 1.09, "forming_H10–O11_Å": 2.44, "bonded": "C to 1 Ru (×5); O to 3 Ru"}, "top": {"eV_against_the_top_on_the_structures_mesh": 0.0, "parting_C9–H10_Å": 1.55, "forming_H10–O11_Å": 1.18, "bonded": "C to 1 Ru (×4); C to 2 Ru; O to 3 Ru"}, "after": {"eV_against_the_top_on_the_structures_mesh": -0.55, "parting_C9–H10_Å": 3.0, "forming_H10–O11_Å": 0.97, "bonded": "C to 1 Ru (×4); C to 3 Ru; O to 3 Ru"}}, "at_the_top": {"bonds_to_the_slab_Å": {"C1–Ru(s)": [2.13], "C3–Ru(s)": [2.39], "C5–Ru(s)": [2.53], "C7–Ru(s)": [2.14], "C9–Ru(s)": [2.29, 2.4], "O11–Ru(s)": [2.06, 2.17, 2.2]}, "own_bonds_Å": {"C1–C3": 1.47, "C3–C5": 1.43, "C5–C7": 1.46, "C1–C9": 1.47, "C7–C9": 1.47, "H10–O11": 1.18}, "bader_charge_e": -1.11, "bader_charges_e": {"C1": -0.14, "C3": -0.12, "C5": -0.11, "C7": -0.13, "C9": -0.36, "O11": -0.98}, "work_function_eV": {"clean": 5.3, "with_it": 4.61}, "d_band_centre_of_the_bonded_atoms_when_clean_eV": -1.46, "largest_move_of_a_slab_atom_Å": 0.13, "wavenumbers_cm-1": "1293i 80 132 167 228 270 317 350 371 427 589 609 716 734 748 768 782 855 935 939 991 1029 1049 1135 1214 1230 1294 1345 1377 3068 3073 3093 3107", "structure_Å": "C1 0.00 0.00 2.08; H2 0.28 -0.96 2.51; C3 0.82 1.21 2.26; H4 1.80 1.21 2.74; C5 -0.06 2.34 2.26; H6 0.21 3.32 2.65; C7 -1.43 1.87 2.08; H8 -2.28 2.38 2.52; C9 -1.39 0.42 1.85; H10 -2.27 -0.86 1.97; O11 -2.67 -1.86 1.49; Ru(s) -0.05 -0.19 -0.05; Ru(s) 1.25 2.15 0.11; Ru(s) -1.45 2.19 -0.04; Ru(s) -2.79 -0.14 0.12; Ru(s) -4.16 -2.53 0.06; Ru(s) -1.40 -2.59 0.03"}}, "run_times": ["a search for a fragment's poses with the learned potential PET-MAD (74 atoms): 178 s on 16 vCPUs (AMD EPYC).", "a search for a step's saddles with the learned potential PET-MAD (75 atoms): 626 s on 16 vCPUs (AMD EPYC).", "rev-vdW-DF2 search for a saddle and its ends in our DFT code, with the learned potential PET-MAD choosing the steps, 2 runs (75 atoms): 427 to 807 s each on 16 vCPUs (AMD EPYC).", "rev-vdW-DF2 relaxation of a slab in our DFT code (64 atoms): 29 s on 16 vCPUs (AMD EPYC).", "rev-vdW-DF2 single point on a slab in our DFT code, with a search for lower electronic states, 3 runs (64 to 75 atoms): 16 to 310 s each on 16 vCPUs (AMD EPYC).", "r²SCAN+rVV10 single point on a slab in our DFT code, with a search for lower electronic states, 2 runs (64 to 75 atoms): 122 to 130 s each on 16 vCPUs (AMD EPYC).", "optB88-vdW single point on a slab in our DFT code, with a search for lower electronic states, 2 runs (64 to 75 atoms): 32 to 48 s each on 16 vCPUs (AMD EPYC).", "RPBE single point on a slab in our DFT code, with a search for lower electronic states, 2 runs (64 to 75 atoms): 24 to 35 s each on 16 vCPUs (AMD EPYC).", "searches for saddles and their ends with a learned potential, and not DFT (75 atoms): 15 s on one shared H100.", "rev-vdW-DF2 force constants of an adsorbate by finite differences in our DFT code, 2 runs (75 atoms): 346 to 414 s each on 16 vCPUs (AMD EPYC)."]}